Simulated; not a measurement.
{"formula": "TiTa2Rh5", "space_group": "Pbam", "property": "orbital make-up of the electronic states", "method": {"name": "r²SCAN, with Löwdin's projections of the states", "program": "our DFT code", "known_error": "In our tests on 61 crystals, our DFT code and VASP agreed within 0.05 eV on a centre and 1 point on a share nine times in ten, but another choice of orbitals often changes a share by 10 to 60% of itself, and typically moves a centre by 0.1 eV, or by 0.3 for an early metal's d and 0.7 for a metal's p."}, "notes": ["Our DFT code projects the states on free atoms' orbitals, made orthogonal by Löwdin's method, and our own script averages over energy, so counts and shares are approximate.", "A shell's centre is the mean energy of the middle 80% of its filled states, over all its element's atoms, and its marks are the means around their 10% and 90% points. Its count includes its share of the bonds, so a formally empty shell has one too.", "Energies are from the Fermi level, and states are counted down to −12 eV, or −17 for Ti 3d and Ta 5d. A shell may have gaps between its marks, so its centre is a mean and needn't be a level. Weight in a distant band can pull a mark far out, and the centre too.", "Densities of states are of both spins, and are converged to about 5%, except beside narrow peaks and in dips. Those at the Fermi level are averaged over about 0.1 eV, so beside a steep edge they take in its tail.", "The rest of the states lies in shells that aren't named, such as most elements' outer s, or in no orbital, as between the atoms. Most metals' empty p shells aren't projected on, so their neighbours' counts and shares take in part of that weight.", "These states are calculated without spin–orbit coupling, which would split Ta 5d."], "structure": {"cell": {"a": 5.439, "b": 10.672, "c": 4.117}, "sites": [["Ti", "2a", 0, 0, 0], ["Ta", "4h", 0.1698, 0.3551, 0.5], ["Rh", "2c", 0, 0.5, 0], ["Rh", "4g", 0.0856, 0.7599, 0], ["Rh", "4h", 0.1861, 0.1051, 0.5]], "relaxed_in": "r²SCAN", "starting_structure": "a calculated one from the Alexandria database"}, "values": {"filled_shells": {"Ti 3d": {"electrons_per_atom": 2.7, "centre_eV": -3.03, "lower_mark_eV": -5.3, "upper_mark_eV": -0.6}, "Ta 5d": {"electrons_per_atom": 3.7, "centre_eV": -3.78, "lower_mark_eV": -5.7, "upper_mark_eV": -1.2}, "Rh 4d": {"electrons_per_atom": 8.3, "centre_eV": -3.49, "lower_mark_eV": -5.4, "upper_mark_eV": -1.5}}, "states_at_the_fermi_level_per_eV_per_atom": 0.72, "mean_states_per_eV_per_atom_in_ranges_from_the_fermi_level": {"−1.5 to 0 eV": 0.52, "−0.3 to 0 eV": 0.45, "0 to 0.3 eV": 0.71, "0 to 1.5 eV": 1.1}, "shares_at_the_fermi_level_percent": {"Rh 4d": 42, "Ti 3d": 23, "Ta 5d": 22, "the rest": 13}, "states_at_the_fermi_level_per_eV_per_atom_of_its_element": {"Ti 3d": 1.31, "Ta 5d": 0.63, "Rh 4d": 0.49}}, "ground_state": {"method": "r²SCAN", "program": "our DFT code", "energy_above_hull_meV_per_atom": 11, "magnetic_order": "none"}, "notes_on_the_results": {"notes": ["Within 1.5 eV of the Fermi level the density of states, per eV and atom and averaged over about 0.1 eV, is highest (1.31) at +0.65 eV. Within 1.5 eV of the Fermi level it is lowest (0.24) at −0.35 eV."]}, "run_times": {"this_property": ["Our DFT code, r²SCAN single point with density of states (16 atoms, 252 k-points, 1,152-point k-mesh for the density of states): 48 s on 16 vCPUs (AMD EPYC)."]}}